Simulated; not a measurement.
{"formula": "Sr2Ir3Sn5", "space_group": "Ibam", "property": "orbital make-up of the electronic states", "method": {"name": "r²SCAN, with Löwdin's projections of the states", "program": "our DFT code", "known_error": "In our tests on 61 crystals, our DFT code and VASP agreed within 0.05 eV on a centre and 1 point on a share nine times in ten, but another choice of orbitals often changes a share by 10 to 60% of itself, and typically moves a centre by 0.1 eV, or by 0.3 for an early metal's d and 0.7 for a metal's p."}, "notes": ["Our DFT code projects the states on free atoms' orbitals, made orthogonal by Löwdin's method, and our own script averages over energy, so counts and shares are approximate.", "A shell's centre is the mean energy of the middle 80% of its filled states, over all its element's atoms, and its marks are the means around their 10% and 90% points. Its count includes its share of the bonds, so a formally empty shell has one too.", "Energies are from the Fermi level, and states are counted down to −12 eV, or −17 for Sn 5s and Sn 5p. A shell may have gaps between its marks, so its centre is a mean and needn't be a level. Weight in a distant band can pull a mark far out, and the centre too.", "Densities of states are of both spins, and are converged to about 5%, except beside narrow peaks and in dips. Those at the Fermi level are averaged over about 0.1 eV, so beside a steep edge they take in its tail.", "The rest of the states lies in shells that aren't named, such as most elements' outer s, or in no orbital, as between the atoms. Most metals' empty p shells aren't projected on, so their neighbours' counts and shares take in part of that weight.", "The empty d shell of Sr is projected on for the shares, and not for the counts.", "The d shell of Sr is wide enough to take in part of the neighbours' states, so its weight at the Fermi level can be too high.", "These states are calculated without spin–orbit coupling, which would split Ir 5d and Sn 5p."], "values": {"filled_shells": {"Ir 5d": {"electrons_per_atom": 8.3, "centre_eV": -2.59, "lower_mark_eV": -4.4, "upper_mark_eV": -1.1}, "Sn 5s": {"electrons_per_atom": 1.5, "centre_eV": -7.76, "lower_mark_eV": -10.1, "upper_mark_eV": -3.0}, "Sn 5p": {"electrons_per_atom": 2.8, "centre_eV": -3.28, "lower_mark_eV": -6.9, "upper_mark_eV": -0.7}}, "states_at_the_fermi_level_per_eV_per_atom": 0.43, "mean_states_per_eV_per_atom_in_ranges_from_the_fermi_level": {"−1.5 to 0 eV": 0.55, "−0.3 to 0 eV": 0.44, "0 to 0.3 eV": 0.48, "0 to 1.5 eV": 0.35}, "shares_at_the_fermi_level_percent": {"Sn 5p": 38, "Ir 5d": 34, "Sr 4d": 16, "Sn 5s": 4, "the rest": 7}, "states_at_the_fermi_level_per_eV_per_atom_of_its_element": {"Sr 4d": 0.35, "Ir 5d": 0.49, "Sn 5s": 0.039, "Sn 5p": 0.33}}, "structure": {"cell": {"a": 11.03, "b": 13.102, "c": 6.393}, "sites": [["Sr", "8j", 0.2286, 0.3563, 0], ["Ir", "4a", 0, 0, 0.25], ["Ir", "8j", 0.1057, 0.6397, 0], ["Sn", "4b", 0.5, 0, 0.25], ["Sn", "8g", 0, 0.2233, 0.25], ["Sn", "8j", 0.1672, 0.0877, 0]], "relaxed_in": "r²SCAN", "starting_structure": "a calculated one from the Alexandria database"}, "ground_state": {"method": "r²SCAN", "program": "our DFT code", "energy_above_hull_meV_per_atom": 29, "magnetic_order": "none"}, "notes_on_the_results": {"notes": ["Within 1.5 eV of the Fermi level the density of states, per eV and atom and averaged over about 0.1 eV, is highest (0.91) at the lower end of that range. Within 1.5 eV of the Fermi level it is lowest (0.12) at +1.10 eV."]}, "run_times": {"this_property": ["Our DFT code, r²SCAN single point with density of states, 2 runs (20 atoms, 7×7×7 k-mesh, 12×12×12 k-mesh for the density of states): 2.3 to 3.1 min each on 16 vCPUs (AMD EPYC).", "Of these, the runs added for the analysis of the shells (methods run: r²SCAN) used 37 vCPU-minutes.", "Of these, the runs added for the analysis of the Fermi level (methods run: r²SCAN) used 50 vCPU-minutes.", "A calculation may also rest on runs that weren't added for it."]}}